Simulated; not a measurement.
{"property": "capture of carriers at a defect's level", "host": "silicon", "formula": "Si", "space_group": "Fd-3m", "defect": "a vacancy of Si", "symbol": "v_Si", "level": "(0/-1)", "series": ["Capture at the levels of v_Si in silicon", "Capture at the (0/-1) level of v_Si in silicon, alone and with a neighbouring defect", "Capture at the (0/-1) level of defects on a site of Si in silicon", "Capture at the (0/-1) level of a vacancy on a group-IV site, in several hosts"], "method": "Every value is calculated by DFT, and not measured, in our plane-wave PAW DFT code. Each is under its method's name: the screened hybrid HSE06; DD-r²SCAN, which is r²SCAN with a share of 1/ε∞ = 0.089 of unscreened exact exchange; the middle-range hybrid HISS; or plain r²SCAN, whose gap is too narrow. The cell has 216 sites, on r²SCAN's lattice, with a shifted 2×2×2 k-mesh and smooth cutoffs centred on 300 eV (HSE06, DD-r²SCAN, HISS and r²SCAN). Each charge's start came from a search of many sites, shapes and spins in r²SCAN and HSE06, on an earlier build. HSE06 relaxed those starts. To find two states that a downhill path joins, one charge's structure is then given the other charge and relaxed. Each method relaxed both states at those spins, and followed each along the line through the minima, with closed shells kept unpolarised. Lower electronic states were searched for at both minima's structures, and not at the other points. The points take a looser SCF tolerance than the default, which moved a test's energy by under 0.2 meV. Where the carrier leaves its orbital on the defect, the difference of the two curves is extended as a straight line. Levels have Kumagai and Oba's correction (Phys. Rev. B 89, 195205), and count from that method's own band edges. Cross-sections follow Alkauskas, Yan and Van de Walle (Phys. Rev. B 90, 075202), on each method's anharmonic curves. All take HSE06's electron–phonon coupling with the bands within 26 meV of the edge, uncorrected for the cell's charge, and a point charge's Sommerfeld factor at HSE06's harmonic mean mass. That analysis is by our own code. There is no spin–orbit coupling, dispersion term, vibrational entropy or narrowing of the gap by vibrations.", "lab_check": {"result": "This kind missed most of the marks that were set before it was compared with measurements. Only its levels passed. The figures are HSE06's, mostly for Si, Ge and GaN, and no gate oxide or silicon nitride was checked.", "levels": "Passed in HSE06 and DD-r²SCAN, and missed in the other two. 55 of 57 were found, and missed by 0.13 eV on average (10% of the gap), and by up to 0.67. DD-r²SCAN's missed by 0.13, HISS's by 0.18 and r²SCAN's by 0.28. Differences within a host missed by 0.14 eV, which is 90% of their mean size, though those over 0.2 eV had the right sign in 93% of pairs. The only three in oxides (Ga₂O₃ and ZnO) were all about 0.4 eV too shallow (34 to 71% of their depth). HSE06's gaps of GaN and AlN are 8% too narrow, and the other hybrids' 5 to 16% too wide. Oxides' gaps may be further off.", "relaxation_energies": "Missed. 20 were too large by 0.17 eV on average (53% of the measured mean), as an offset and not a factor, and the other hybrids' were larger still. In GaN about 0.07 eV of that comes from how the measured ones are defined. Changes within a host were good to 28%, and those over 0.1 eV had the right sign in 96% of pairs. Ten phonon energies were 37% too low, largely as they leave out the ions beyond the cell.", "light": "Missed. All 16 energies were too low, by 0.45 eV on average (17%; DD-r²SCAN's missed by 12% and HISS's by 11%) and by up to 1.3 in ZnO, though changes over 0.2 eV within a host all had the right sign. Ten widths in GaN were within 11% on average, but their order was unreliable.", "cross_sections": "Missed badly. 30 of 44 got a value. The 16 that release under three times their relaxation energy were off by a median factor of 10, and by up to 10⁵. The other 14 were off by a median factor of about 6,000, and by up to 10¹⁰ or more, nearly all too low, as were all 7 at attractive centres.", "barriers": "Missed. The cross-sections' own had a value for only 11, which missed by 0.02 eV on average, or as much as their size. Of the 16 classical barriers on the curves, 8 were under 0.1 eV, and the rest were 0.12 to 2.3 eV. So a high barrier or a small cross-section here doesn't show that the real capture is slow."}, "known_error": "A random sample, of 69 levels of 25 defects, was repeated in HSE06 in a cell about twice as large, at one k-point. In gaps over 2 eV the levels moved by 0.3% of the gap on average, the relaxation energies by 1.5% of their mean and the barriers by 5% of theirs. In narrower gaps those were 1.3%, 7% and 27%, the last mostly in a few cases. Cross-sections typically moved under twofold, but at worst by over 10⁵ (in Ge). By the later, fuller set of those repeats, about one in nine distances between the minima, and one in seven Huang–Rhys factors, moved by 10% or more. Searching 26 crossings in all coordinates changed their barriers by about 20% of their mean, and lowered 5 by over 0.1 eV. In a small cell, VASP's HSE06 repeated 172 sums of the two relaxation energies to 0.3% of their mean in the wider gaps, and to 0.5% in the narrower. In one more it ended in another electronic state, and was 55% higher. A barrier that rests on an extended curve is rough. Searching 61 defects again, with three times the random moves, found a lower state at 7 of their 183 stable charges (4%).", "definitions": "Q is the mass-weighted distance along the straight line from the higher charge's minimum (x = 0) to the lower's (x = 1). A charge's relaxation energy is its energy at the other's structure above its own minimum. Its phonon energy is from the cell's curvature along Q about that minimum, and its Huang–Rhys factor counts the phonons in its relaxation. A barrier on the curves is the least classical energy at which the two states meet, with the carrier at its band's edge. Tunnelling or a crossing off the line can make a real activation energy far lower, and a repulsive centre's field adds to it. Marcus's is (released − λ)²/4λ, for the mean relaxation energy λ, where the two are within twofold. A capture is inverted if it releases more than the final charge's relaxation energy. Light's energies are vertical ones, between the level and that band's edge. They're given where they lie in the gap and both charges keep the carrier on the defect, and don't show that it glows. A width is at half height, for a Gaussian. It takes one vibration along the line for all those in the cell, and so is narrower than they would give wherever soft and stiff ones both take part. A cross-section is for direct capture by many phonons alone, into one final structure, and is the coefficient over √(3kT/m), with the density-of-states mass. It leaves out capture through excited or hydrogen-like states, other vibrations, Auger capture and light, so a real one can be far larger. The carrier is taken to be in its band, though many oxides trap holes by themselves. A host's atom between the sites, with an empty site beside it, has sometimes just swung aside by about 1 Å, with its bonds whole. A small v is a vacancy.", "notes_with_values_in_HSE06_unless_they_name_another_method": ["Some of these results are doubtful; see the notes after them."], "band_gap_eV": {"HSE06": 1.14, "DD-r²SCAN": 1.15, "HISS": 1.42, "r²SCAN": 0.77}, "level_above_valence_band_eV": {"HSE06": 0.77, "DD-r²SCAN": 0.72, "HISS": 0.93, "r²SCAN": 0.55}, "distance_between_the_minima_u½Å": {"HSE06": 2.88, "DD-r²SCAN": 2.7, "HISS": 3.05, "r²SCAN": 2.57}, "longest_move_of_an_atom_Å": {"HSE06": 0.23, "DD-r²SCAN": 0.2, "HISS": 0.24, "r²SCAN": 0.19}, "states": [{"charge": 0, "net_spin_μB": 0, "structure_in_HSE06": "A 4-fold site of Si is empty.", "relaxation_energy_eV": {"HSE06": 0.18, "DD-r²SCAN": 0.15, "HISS": 0.2, "r²SCAN": 0.13}, "phonon_energy_meV": {"HSE06": 14, "DD-r²SCAN": 13, "HISS": 14, "r²SCAN": 13}, "Huang_Rhys_factor": {"HSE06": 13.0, "DD-r²SCAN": 11.0, "HISS": 14.0, "r²SCAN": 9.8}}, {"charge": -1, "net_spin_μB": 1, "structure_in_HSE06": "A 4-fold site of Si is empty.", "relaxation_energy_eV": {"HSE06": 0.22, "DD-r²SCAN": 0.2, "HISS": 0.26, "r²SCAN": 0.12}, "phonon_energy_meV": {"HSE06": 15, "DD-r²SCAN": 16, "HISS": 16, "r²SCAN": 15}, "Huang_Rhys_factor": {"HSE06": 14.0, "DD-r²SCAN": 13.0, "HISS": 16.0, "r²SCAN": 8.0}}], "electron_capture": {"reaction": "v_Si(0) + e⁻ → v_Si(-1)", "centre": "neutral", "energy_released_eV": {"HSE06": 0.37, "DD-r²SCAN": 0.42, "HISS": 0.49, "r²SCAN": 0.22}, "barrier_rests_on_an_extended_curve_in": "HSE06, DD-r²SCAN, HISS and r²SCAN", "barrier_on_the_curves_eV": {"HSE06": 0.02, "DD-r²SCAN": 0.06, "HISS": 0.04, "r²SCAN": 0.01}, "Marcus's_barrier_eV": {"HSE06": 0.03, "DD-r²SCAN": 0.09, "HISS": 0.07, "r²SCAN": 0.02}, "emitted_light_eV": {"HSE06": 0.15, "DD-r²SCAN": 0.23, "HISS": 0.22, "r²SCAN": 0.1}, "its_width_at_0_K_eV": {"DD-r²SCAN": 0.13, "HISS": 0.15}, "absorbed_light_that_frees_the_carrier_eV": {"HSE06": 0.55, "DD-r²SCAN": 0.58, "HISS": 0.69, "r²SCAN": 0.35}, "direct_multiphonon_cross_section_at_300_K_cm²": {"HSE06": 1.1e-15, "DD-r²SCAN": 3.8e-16, "HISS": 6.1e-16, "r²SCAN": 1.8e-15}, "its_range_among_the_hybrids_in_decades": 0.5, "in_HSE06": {"coupling_eV_per_u½Å": 0.0052, "coupling_taken_at": "v_Si(-1)", "Sommerfeld_factor_at_300_K": 1.0, "coefficient_at_300_K_cm³_per_s": 2.4e-08, "cross_section_cm²": {"150 K": 1e-15, "450 K": 1e-15}, "its_activation_energy_near_300_K_eV": 0.0}}, "hole_capture": {"reaction": "v_Si(-1) + h⁺ → v_Si(0)", "centre": "attractive", "energy_released_eV": {"HSE06": 0.77, "DD-r²SCAN": 0.72, "HISS": 0.93, "r²SCAN": 0.55}, "barrier_rests_on_an_extended_curve_in": "HSE06, DD-r²SCAN and HISS", "barrier_on_the_curves_eV": {"HSE06": "0.8 to 1.7, by where the extension begins", "DD-r²SCAN": "0.9 to 2.1, by where the extension begins", "HISS": "1.2 to 2.4, by where the extension begins", "r²SCAN": "not found, as too few points count"}, "Marcus's_barrier_eV": {"HSE06": 0.4, "DD-r²SCAN": 0.43, "HISS": 0.52, "r²SCAN": 0.37}, "emitted_light_eV": {"HSE06": 0.59, "DD-r²SCAN": 0.57, "HISS": 0.73, "r²SCAN": 0.42}, "its_width_at_0_K_eV": {"HSE06": 0.11, "DD-r²SCAN": 0.1, "HISS": 0.11, "r²SCAN": 0.08}, "absorbed_light_that_frees_the_carrier_eV": {"HSE06": 0.99, "DD-r²SCAN": 0.92, "HISS": 1.19, "r²SCAN": 0.67}, "no_cross_section": "The curves give none."}, "agreement_between_methods": {"the_level_lies": {"in the gap's upper half": "HSE06, DD-r²SCAN, HISS and r²SCAN"}, "the_electron's_capture_is": {"inverted": "HSE06, DD-r²SCAN, HISS and r²SCAN"}, "the_hole's_capture_is": {"inverted": "HSE06, DD-r²SCAN, HISS and r²SCAN"}, "range_of_λ_among_the_hybrids_as_percent_of_its_mean": 28}, "atoms_in_HSE06": {"orbital_that_takes_the_carrier": "By Löwdin's projections at x = 0.5 and one k-point, which can make like atoms differ, it has 28% on Si3 (mostly p) and 23% on Si4 (mostly p), and 9% on the half of the atoms that is furthest from the defect.", "bonds_and_near_distances_that_change_most_Å_from_0_to_-1": ["Si3–Si4 2.986 → 3.375", "Si1–Si2 2.983 → 2.787", "Si6–Si3 2.503 → 2.402", "Si5–Si4 2.503 → 2.402", "Si1–Si4 3.561 → 3.476", "Si8–Si6 2.433 → 2.378", "Si7–Si5 2.433 → 2.378", "Si9–Si7 2.402 → 2.370", "Si8–Si10 2.402 → 2.370"], "shortest_distances_between_a_vacancy's_neighbours_Å": ["Si–Si 2.98 → 2.79 (3.85 in the perfect crystal)", "Si–Si 2.99 → 3.38 (3.85 in the perfect crystal)", "Si–Si 3.56 → 3.48 (3.85 in the perfect crystal)", "Si–Si 3.56 → 3.48 (3.85 in the perfect crystal)", "Si–Si 3.56 → 3.48 (3.85 in the perfect crystal)", "Si–Si 3.56 → 3.48 (3.85 in the perfect crystal)"], "columns": "atom | place at x = 0, in Å from the defect's middle | move to x = 1, in Å | moments at x = 0 and 1, in μB", "nearest_atoms": ["Si1 | 1.43 -1.05 -1.05 | -0.05 0.07 0.07 | 0.00 0.03", "Si2 | 1.43 1.05 1.05 | -0.05 -0.07 -0.07 | 0.00 0.03", "Si3 | -1.43 -1.06 1.06 | 0.12 -0.14 0.14 | 0.00 0.23", "Si4 | -1.43 1.06 -1.06 | 0.12 0.14 -0.14 | 0.00 0.23", "Si5 | -0.04 2.53 -2.53 | -0.01 0.11 -0.11 | 0.00 0.06", "Si6 | -0.04 -2.53 2.53 | -0.01 -0.11 0.11 | 0.00 0.06", "Si7 | -1.35 3.98 -3.98 | 0.00 0.07 -0.07 | 0.00 0.03", "Si8 | -1.35 -3.98 3.98 | 0.00 -0.07 0.07 | 0.00 0.03", "Si9 | -0.01 5.39 -5.39 | 0.00 0.04 -0.04 | 0.00 0.01", "Si10 | -0.01 -5.39 5.39 | 0.00 -0.04 0.04 | 0.00 0.01"]}, "curves_in_HSE06": {"columns": "x | Q in u½Å | the cell's energy in eV above its own minimum, of v_Si(0) | of v_Si(-1). Brackets mark a point that the curve leaves out, as one charge's electrons are changing their state there or before it, and a dash one that wasn't obtained.", "points": ["-2.43 | -7.00 | 2.703 | –", "-2.00 | -5.76 | 1.489 | –", "-1.50 | -4.33 | 0.684 | –", "-0.86 | -2.47 | 0.181 | (0.350)", "0.00 | 0.00 | 0.000 | 0.221", "0.25 | 0.72 | 0.013 | 0.125", "0.50 | 1.44 | 0.048 | 0.056", "0.75 | 2.16 | 0.105 | 0.014", "1.00 | 2.88 | 0.182 | 0.000", "1.78 | 5.12 | 0.561 | 0.153", "2.52 | 7.27 | (1.140) | 0.632", "3.20 | 9.23 | – | 1.400", "3.90 | 11.25 | – | 2.700"]}, "host_crystal": {"primitive_cell_Å": ["0.0000 2.7221 -2.7221", "-2.7221 -2.7221 0.0000", "0.0000 2.7221 2.7221"], "supercell_matrix": [[-3, -6, -3], [-3, 0, 3], [-3, 0, -3]], "nearest_image_Å": 16.3, "means_over_directions_in_HSE06": {"optical_permittivity": 11.22, "static_permittivity": 11.2}, "masses_of_one_band_and_valley_in_HSE06": {"electron": {"density_of_states": 0.32, "harmonic_mean": 0.26}, "hole": {"density_of_states": 0.57, "harmonic_mean": 0.22}}}, "notes_on_the_results": {"notes_with_values_in_HSE06_unless_they_name_another_method": ["In the search for starts v_Si(0) had another spin within 0.1 eV, so its spin is undecided.", "At the other charge's structure v_Si(0) has a lower electronic state than the one whose values are given: by 0.05 eV in DD-r²SCAN (net spin 0 μB) and 0.15 eV in HISS (net spin 0 μB).", "The search's lowest v_Si(-1) in HSE06 had three unpaired electrons. A distorted one with a single unpaired electron was chosen by hand instead, as the likelier real state.", "In r²SCAN the curves leave out one or more points at or between the minima, from where the energy or slope breaks from their trend, so barriers beyond that are less sure."]}, "run_times": ["HSE06 relaxation and search for lower electronic states in our DFT code, 3 runs (215 atoms): 30 to 44 s each on one H200.", "HSE06 in our DFT code: both charges' relaxations, the points of both curves, and the searches for lower electronic states (215 atoms): 263 s on one H100.", "HSE06 relaxation of the perfect supercell, and band edges in the primitive cell, in our DFT code (216 atoms): 23 s on one H200.", "HSE06 electron–phonon couplings with the band edges in our DFT code (215 atoms): 209 s on one H200.", "DD-r²SCAN in our DFT code: both charges' relaxations, the points of both curves, and the searches for lower electronic states (215 atoms): 335 s on one H200.", "DD-r²SCAN relaxation of the perfect supercell, and band edges in the primitive cell, in our DFT code (216 atoms): 19 s on one H200.", "HISS in our DFT code: both charges' relaxations, the points of both curves, and the searches for lower electronic states (215 atoms): 277 s on one H200.", "HISS relaxation of the perfect supercell, and band edges in the primitive cell, in our DFT code (216 atoms): 29 s on one H100.", "r²SCAN in our DFT code: both charges' relaxations, the points of both curves, and the searches for lower electronic states (215 atoms): 1,138 s on 32 vCPUs (AMD EPYC).", "r²SCAN relaxation of the perfect supercell, and band edges in the primitive cell, in our DFT code (216 atoms): 36 s on 32 vCPUs (AMD EPYC)."]}